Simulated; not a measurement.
{"material": "amorphous Ti₀.₉Ta₀.₁O₂.₀₅ on InAlAs₂", "family": "amorphous insulators on silicon, germanium and other cubic channels", "design": {"channel": "InAlAs2", "host": "Ti", "guest": "Ta", "share": 0.1, "nitrogen": 0}, "what": "one cell of amorphous Ti₀.₉Ta₀.₁O₂.₀₅", "formula": "Ta4Ti31O72", "method": "Quenched from the melt with the learned potential PET-MAD, which also gave the vibrations, and relaxed with its cell in r²SCAN (our DFT code). The gap with vibrations is from one snapshot, so its difference from the gap at rest is noisy. A gap is at Γ. It passes over one filled level for every 20 anions, and up to as many empty ones that are spread over fewer than ten atoms. Our DFT code is version 0.2.0, and VASP is version 6.6.1, in our patched build r10. PET-MAD gives forces in two ways, as the gradient of its energy and by a quicker direct prediction, which needn't agree with it. This cell was quenched with the gradient, and the glasses in the method's own check against measurements with the direct forces. The optical permittivity is from r²SCAN in VASP.", "check_against_measurements": {"summary": "This method failed its check, against internal photoemission from one group on 12 channels and photoemission from seven groups on silicon. Between channels, a change in the insulator's conduction edge over the channel's valence edge was 0.68 eV off (root mean square), where 0.5 was allowed and predicting no change gives 0.70. A change of insulator was 0.69 eV off for electrons, against 0.64, and 0.87 for holes, against 0.92. Without silica, both were about twice as far off as predicting no change. Against internal photoemission, the conduction edges of insulators other than silica lay 0.5 eV too low on silicon, on average, and 0.5 eV too high on germanium. Barriers for holes were 0.7 eV too high on average, and Al₂O₃'s and HfO₂'s on silicon 0.9 to 2.3 eV too high. Nine of the alloy channels weren't compared, SiGe among them. The channel's gap, which the barrier for electrons subtracts, is unchecked, as are the density, the permittivity and the bonds.", "properties": {}}, "caveats": ["By our own rule, a cell is partly crystallised if its cations' strongest Bragg peak is over half a perfect crystal's. Glassy ones have 0.15 to 0.4 of it, and some lie between.", "The hybrid's gaps of these glasses can miss those of real films by about 2 eV either way. Silica's is 9.9 eV against a measured 8.9 (Afanas'ev and Stesmans, 2000)."], "quench_ps": 13.8, "partly_crystallised": false, "density_g_cm3": 3.77, "optical_permittivity_zz": 4.479, "gap_ev": {"r2scan": 3.276, "hse06": 4.467, "dielectric_dependent_pbe0": 4.978, "dielectric_dependent_pbe0_with_vibrations": 4.557}, "cations": {"Ta": {"anions_around": 5.5, "median_bond_angstrom": 1.931}, "Ti": {"anions_around": 5.097, "median_bond_angstrom": 1.902}}, "largest_force_left_ev_angstrom": 0.054, "structure_from_learned_potential": {"lattice_angstrom": [[11.499, 0.0, 0.0], [0.0, 11.499, 0.0], [0.0, 0.0, 11.499]], "sites_fractional": [["Ti", 0.6013, 0.9782, 0.2047], ["O", 0.1398, 0.8067, 0.6178], ["O", 0.7099, 0.0573, 0.1288], ["Ti", 0.6345, 0.419, 0.399], ["O", 0.2184, 0.3423, 0.786], ["O", 0.4264, 0.4469, 0.095], ["O", 0.6354, 0.8088, 0.5988], ["O", 0.8612, 0.2337, 0.6149], ["O", 0.0468, 0.9612, 0.0878], ["O", 0.2464, 0.0391, 0.7028], ["O", 0.9499, 0.7981, 0.4817], ["O", 0.1456, 0.7713, 0.2404], ["O", 0.3576, 0.8397, 0.7259], ["O", 0.788, 0.4506, 0.4112], ["Ti", 0.0719, 0.3712, 0.8758], ["Ta", 0.0265, 0.0771, 0.9707], ["Ti", 0.2034, 0.1709, 0.7891], ["O", 0.245, 0.6099, 0.7765], ["Ti", 0.9451, 0.4622, 0.3973], ["Ti", 0.6719, 0.9711, 0.6262], ["O", 0.4249, 0.6791, 0.6049], ["Ti", 0.5284, 0.3716, 0.9923], ["Ti", 0.743, 0.264, 0.7261], ["O", 0.8778, 0.7376, 0.2267], ["O", 0.9176, 0.608, 0.6], ["O", 0.9235, 0.4276, 0.9037], ["O", 0.7683, 0.8749, 0.8733], ["Ti", 0.4409, 0.3019, 0.7254], ["O", 0.0207, 0.5999, 0.3639], ["O", 0.0457, 0.9206, 0.3455], ["O", 0.2575, 0.5385, 0.1765], ["O", 0.8555, 0.083, 0.9405], ["Ti", 0.5094, 0.1395, 0.4415], ["Ti", 0.7216, 0.7293, 0.8947], ["O", 0.5658, 0.454, 0.2657], ["Ti", 0.2601, 0.3823, 0.1269], ["O", 0.3851, 0.7101, 0.1389], ["O", 0.7904, 0.2827, 0.1036], ["O", 0.4602, 0.3896, 0.8517], ["Ti", 0.7996, 0.4066, 0.0085], ["Ta", 0.9989, 0.211, 0.536], ["O", 0.5672, 0.7239, 0.8368], ["Ta", 0.8833, 0.5464, 0.7498], ["Ti", 0.3912, 0.9995, 0.7817], ["Ti", 0.3284, 0.1229, 0.2386], ["Ti", 0.0447, 0.2441, 0.2397], ["O", 0.4926, 0.0715, 0.2855], ["Ti", 0.8888, 0.6526, 0.0712], ["O", 0.3755, 0.1734, 0.8043], ["O", 0.5901, 0.2771, 0.6871], ["Ti", 0.8147, 0.7376, 0.5758], ["Ti", 0.3715, 0.8635, 0.0625], ["Ti", 0.4058, 0.5416, 0.5237], ["O", 0.1608, 0.3881, 0.006], ["Ti", 0.854, 0.9803, 0.7973], ["O", 0.5888, 0.2674, 0.4246], ["O", 0.9857, 0.1758, 0.3801], ["O", 0.5794, 0.6694, 0.2474], ["O", 0.7856, 0.4275, 0.713], ["O", 0.682, 0.8846, 0.3029], ["O", 0.8241, 0.8975, 0.647], ["O", 0.2328, 0.58, 0.5634], ["O", 0.0061, 0.9746, 0.8327], ["O", 0.8677, 0.6369, 0.9029], ["O", 0.5403, 0.9547, 0.7273], ["O", 0.1605, 0.2116, 0.5994], ["O", 0.0211, 0.3759, 0.5063], ["O", 0.0521, 0.4835, 0.7445], ["O", 0.7408, 0.0856, 0.7302], ["Ti", 0.1373, 0.9454, 0.2156], ["O", 0.654, 0.4656, 0.9834], ["O", 0.2349, 0.7923, 0.0118], ["O", 0.425, 0.1304, 0.5856], ["O", 0.0069, 0.041, 0.5784], ["O", 0.0145, 0.1968, 0.089], ["O", 0.7368, 0.7234, 0.0518], ["O", 0.1784, 0.3283, 0.2482], ["O", 0.7551, 0.2749, 0.8811], ["O", 0.0409, 0.22, 0.8383], ["O", 0.1888, 0.0978, 0.928], ["O", 0.5742, 0.2231, 0.0111], ["O", 0.7494, 0.6958, 0.4351], ["O", 0.3813, 0.5653, 0.3672], ["O", 0.049, 0.6468, 0.0666], ["O", 0.2208, 0.9772, 0.4757], ["Ti", 0.7154, 0.7359, 0.2869], ["Ti", 0.2714, 0.108, 0.5384], ["O", 0.7662, 0.6724, 0.727], ["O", 0.3901, 0.9535, 0.9257], ["O", 0.3457, 0.2328, 0.1353], ["O", 0.5271, 0.8924, 0.1032], ["Ti", 0.5169, 0.7829, 0.7033], ["O", 0.5552, 0.4989, 0.5106], ["Ti", 0.1947, 0.6805, 0.116], ["Ti", 0.9989, 0.7485, 0.3314], ["Ti", 0.7284, 0.1682, 0.0188], ["Ta", 0.4453, 0.5731, 0.2177], ["O", 0.3052, 0.9593, 0.1762], ["O", 0.8462, 0.5141, 0.1175], ["O", 0.9612, 0.3746, 0.2694], ["O", 0.3626, 0.4116, 0.625], ["Ti", 0.2104, 0.4842, 0.6912], ["O", 0.3391, 0.1734, 0.3957], ["O", 0.6266, 0.0411, 0.4965], ["Ti", 0.2613, 0.722, 0.6614], ["Ti", 0.0708, 0.916, 0.5166], ["O", 0.1642, 0.1015, 0.2496]]}, "structure_after_r2scan": {"lattice_angstrom": [[11.651, -0.005, 0.006], [-0.005, 11.726, -0.124], [0.006, -0.124, 10.833]], "sites_fractional": [["Ti", 0.6007, 0.9695, 0.1867], ["O", 0.1465, 0.8149, 0.6147], ["O", 0.7283, 0.0357, 0.1361], ["Ti", 0.6363, 0.3858, 0.3893], ["O", 0.2215, 0.3534, 0.7801], ["O", 0.4237, 0.4565, 0.1354], ["O", 0.6408, 0.8055, 0.592], ["O", 0.8392, 0.2267, 0.5992], ["O", 0.07, 0.9623, 0.1046], ["O", 0.2414, 0.0387, 0.686], ["O", 0.9511, 0.791, 0.4898], ["O", 0.1479, 0.7869, 0.2497], ["O", 0.3641, 0.85, 0.7164], ["O", 0.7827, 0.4347, 0.4093], ["Ti", 0.0642, 0.3715, 0.8614], ["Ta", 0.0319, 0.0661, 0.9853], ["Ti", 0.2012, 0.1854, 0.7572], ["O", 0.2485, 0.6323, 0.791], ["Ti", 0.9356, 0.4707, 0.4189], ["Ti", 0.6794, 0.9669, 0.625], ["O", 0.4307, 0.6829, 0.6033], ["Ti", 0.5375, 0.3429, 0.0704], ["Ti", 0.7337, 0.2573, 0.7303], ["O", 0.8746, 0.7451, 0.2219], ["O", 0.904, 0.5872, 0.5797], ["O", 0.9191, 0.4225, 0.9021], ["O", 0.7763, 0.8673, 0.8869], ["Ti", 0.4359, 0.3279, 0.7682], ["O", 0.0104, 0.6019, 0.3562], ["O", 0.0175, 0.9306, 0.3489], ["O", 0.2511, 0.5645, 0.134], ["O", 0.8678, 0.0791, 0.9473], ["Ti", 0.5202, 0.1227, 0.4395], ["Ti", 0.721, 0.7274, 0.896], ["O", 0.5906, 0.3551, 0.2363], ["Ti", 0.2632, 0.3954, 0.1167], ["O", 0.3752, 0.7471, 0.1519], ["O", 0.798, 0.2735, 0.1252], ["O", 0.4438, 0.3726, 0.9203], ["Ti", 0.7994, 0.3936, 0.0229], ["Ta", 0.9939, 0.2188, 0.5609], ["O", 0.5701, 0.7267, 0.8387], ["Ta", 0.8782, 0.5358, 0.7456], ["Ti", 0.3923, 0.0114, 0.7552], ["Ti", 0.3398, 0.1366, 0.2266], ["Ti", 0.0574, 0.2572, 0.2499], ["O", 0.5029, 0.075, 0.2699], ["Ti", 0.8903, 0.6453, 0.0759], ["O", 0.3675, 0.1845, 0.7728], ["O", 0.5796, 0.2821, 0.7217], ["Ti", 0.8097, 0.7304, 0.5649], ["Ti", 0.3656, 0.8888, 0.046], ["Ti", 0.4102, 0.5458, 0.5246], ["O", 0.1484, 0.3825, 0.0034], ["Ti", 0.8598, 0.9724, 0.8029], ["O", 0.5928, 0.2538, 0.4654], ["O", 0.0021, 0.1856, 0.3915], ["O", 0.5758, 0.6247, 0.2375], ["O", 0.7784, 0.4197, 0.7141], ["O", 0.644, 0.8528, 0.2853], ["O", 0.8256, 0.8915, 0.647], ["O", 0.2334, 0.5864, 0.5672], ["O", 0.009, 0.9595, 0.8413], ["O", 0.8593, 0.6295, 0.9042], ["O", 0.549, 0.9539, 0.7307], ["O", 0.1769, 0.2099, 0.5766], ["O", 0.0077, 0.3802, 0.5326], ["O", 0.0545, 0.4999, 0.7527], ["O", 0.7438, 0.0788, 0.737], ["Ti", 0.1441, 0.9623, 0.2572], ["O", 0.6521, 0.435, 0.0086], ["O", 0.2412, 0.8042, 0.9866], ["O", 0.4253, 0.0624, 0.5657], ["O", 0.0054, 0.0457, 0.5934], ["O", 0.0144, 0.1944, 0.0986], ["O", 0.7271, 0.7082, 0.0664], ["O", 0.1941, 0.3474, 0.2489], ["O", 0.7669, 0.264, 0.8918], ["O", 0.0347, 0.2434, 0.7575], ["O", 0.1619, 0.1323, 0.9107], ["O", 0.5866, 0.1974, 0.0298], ["O", 0.7512, 0.6865, 0.4171], ["O", 0.3597, 0.5869, 0.3679], ["O", 0.0447, 0.666, 0.0611], ["O", 0.2042, 0.9724, 0.4404], ["Ti", 0.7038, 0.7178, 0.2572], ["Ti", 0.2733, 0.094, 0.5167], ["O", 0.7666, 0.6655, 0.722], ["O", 0.3718, 0.9898, 0.914], ["O", 0.3622, 0.2487, 0.1218], ["O", 0.5256, 0.9027, 0.0637], ["Ti", 0.5212, 0.7905, 0.7004], ["O", 0.5435, 0.4891, 0.4735], ["Ti", 0.1895, 0.7072, 0.1017], ["Ti", 0.9989, 0.7478, 0.3263], ["Ti", 0.7393, 0.1589, 0.0336], ["Ta", 0.4168, 0.6046, 0.2119], ["O", 0.3104, 0.9762, 0.1749], ["O", 0.8524, 0.5107, 0.1295], ["O", 0.9752, 0.3819, 0.2846], ["O", 0.378, 0.4448, 0.6566], ["Ti", 0.2181, 0.5032, 0.7053], ["O", 0.3572, 0.1785, 0.3948], ["O", 0.6423, 0.03, 0.483], ["Ti", 0.2651, 0.7314, 0.661], ["Ti", 0.058, 0.9192, 0.5233], ["O", 0.1798, 0.1211, 0.2539]]}, "run_times": ["r²SCAN and HSE06 on the channel's crystal in our DFT code (8 atoms): 322 s on 16 vCPUs (Intel Xeon).", "melt and quench of the insulator on the channel with PET-MAD, 10 runs (234 atoms): 878 to 1,435 s each on 16 vCPUs (AMD EPYC, Intel Xeon).", "r²SCAN relaxation of the stack in our DFT code, 10 runs (234 atoms): 280 to 949 s each on 16 vCPUs (Intel Xeon).", "melt, quench and vibrations of the glass with PET-MAD, on its energy's gradient, 6 runs (107 atoms): 3,656 to 4,447 s each on 4 vCPUs (AMD EPYC).", "r²SCAN relaxation of the glass in our DFT code, 6 runs (107 atoms): 217 to 1,549 s each on 16 vCPUs (AMD EPYC, Intel Xeon).", "levels of the glass in our DFT code, once with HSE06 and twice with dielectric-dependent PBE0, 6 runs (107 atoms): 373 to 1,463 s each on 16 vCPUs (AMD EPYC, Intel Xeon)."]}